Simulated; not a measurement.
{"formula": "KAg3Mn(CN)6", "space_group": "P312", "property": "lattice thermal conductivity", "of": {"temperature_K": 600}, "method": {"name": "the phonons' Boltzmann equation with three-phonon, four-phonon and isotope scattering but none by spins, and wave-like tunnelling between branches, on forces from r²SCAN", "program": "The DFT code, phono3py 4.13 and FourPhonon 1.3, with our own scripts for the force constants", "known_error": "In our tests near 300 K, some in PBEsol, crystals that were too anharmonic for this method or had imaginary modes came out at 0.3 to 4 times the measured value."}, "notes": ["The forces are those of the antiferromagnetic state that was calculated, at 0 K. Heat that the spins carry is left out, and so is their scattering of phonons. That scattering would lower the lattice's part, above all where the spins are disordered. In our test at 300 K, MnF₂, MnO and MnTe, and NiO and Fe₂O₃ with a U, came out at 0.7 to 1.4 times their measured conductivities, but Cr₂O₃ at 3.4 times.", "Wavevectors q are in the reciprocal axes of the conventional cell.", "The remaining notes are on the crystal's structure and ground state.", "r²SCAN can choose the wrong magnetic order, or give one to a crystal that really has none."], "caution": "Some of these results are doubtful; see the notes after them.", "values": {"conductivity_W_per_m_K": null}, "structure": {"cell": {"a": 6.757, "c": 8.212}, "sites": [["K", "1a", 0, 0, 0], ["Ag", "3k", 0.8263, 0.1737, 0.5], ["Mn", "1c", "1/3", "2/3", 0], ["C", "6l", 0.3398, 0.0166, 0.2857], ["N", "6l", 0.0756, 0.4066, 0.1643]], "relaxed_in": "r²SCAN", "starting_structure": "a measured one from the Crystallography Open Database"}, "ground_state": {"method": "r²SCAN", "program": "dft", "energy_above_hull_meV_per_atom": 298, "magnetic_order": "antiferromagnetic"}, "notes_on_the_results": {"notes": ["The conductivity isn't settled, since the calculation gives its phonons a mean width of 65.5% of their frequencies, counting none as over 100%, which is too wide for the method, whose limit is 8%. That width may be the method's error, since the crystal has stiff bonds, with phonons up to 2211 cm⁻¹, and where such bonds swing, as in a molecular ion, this method can overstate four-phonon scattering. Without four-phonon scattering, whose calculated rates are unsure once they are so high, the mean width would be 7.1%. The fitted force constants give no imaginary phonon.", "The solution itself came to 1.46 W/(m K), as a mean over directions. That and the figures below may be far off, and count as no values. In our tests, crystals that were too anharmonic mostly came out at 0.4 to 0.9 times their measured conductivities, but CuI at 4 times. The force constants were fitted to the forces in 44 randomly displaced supercells, with Born charges found by perturbation theory with PBEsol+U, on the crystal as relaxed in that, with a U of 3.9 eV on Mn.", "By direction, the solution came to 0.67 W/(m K) in the plane of a and b, and 3.06 along c.", "The heat capacity is 1.90 MJ/(m³ K). In displacements as large as classical thermal motion's, the cubic forces are 27% of the harmonic ones. The strongest bonds set that figure, which says little of a loosely held atom. Over all the modes, most of which carry little heat, the phonons' widths are on average 65.5% of their frequencies, and would be 7.1% without four-phonon scattering. Four-phonon collisions make 77% of the scattering of those that carry the heat.", "Half of the heat is carried by phonons below 80 cm⁻¹, and nine tenths below 405, in a spectrum that reaches 2211 and whose widest gap runs from 448 to 2194. Half is carried by free paths of over 0.16 nm, in modes that hold 4.6% of the heat capacity. Half is carried by phonons that are faster than 1.4 km/s, and half by those that live longer than 0.12 ps. These medians follow whichever modes still carry the heat, so more scattering can raise them. Those figures are of the mean over directions. In the worst one, half of the heat is carried by modes that hold 2.9% of the heat capacity, and the carriers' velocities have a median component that way of 0.77 km/s, and their lifetimes a median of 0.12 ps. In the best, those are 2.9%, 1.3 km/s and 0.12 ps.", "By frequency, in steps of 50 cm⁻¹ from zero, the shares of the heat are 36, 25, 11, 11, 3, 0, 0, 3 and 12%. By branch, counted from the lowest at each wavevector, the first 6 carry 10, 18, 2, 2, 0 and 3%, and the other 45 together 65%.", "These are the 8 modes with the largest shares of the heat on this mesh of 343 wavevectors, each with its number of equivalent wavevectors, its frequency, speed and lifetime, and their joint share: branch 2 at q = (1/7, 0, 1/7), ×12, 18 cm⁻¹, 2.3 km/s, 0.83 ps, 7.9%; branch 2 at q = (1/7, 0, 0), ×6, 17 cm⁻¹, 1.6 km/s, 1.4 ps, 4.0%; branch 2 at q = (0, 0, 1/7), ×2, 13 cm⁻¹, 2.4 km/s, 2.0 ps, 3.1%; branch 1 at q = (1/7, 0, 1/7), ×12, 13 cm⁻¹, 1.4 km/s, 0.71 ps, 2.3%; branch 1 at q = (1/7, 1/7, 0), ×6, 16 cm⁻¹, 1.7 km/s, 0.73 ps, 1.5%; branch 1 at q = (1/7, 0, 0), ×6, 6 cm⁻¹, 0.83 km/s, 1.9 ps, 1.4%; branch 9 at q = (1/7, 0, 1/7), ×12, 59 cm⁻¹, 2.7 km/s, 0.13 ps, 1.2%; branch 12 at q = (1/7, 0, 3/7), ×12, 101 cm⁻¹, 2.4 km/s, 0.15 ps, 1.1%. The modes nearest Γ also stand for the longer waves that the mesh misses, so their shares, and those of the lowest frequencies, depend on the mesh. The four-phonon rates are sampled at random, so the lifetime and share of a mode that is scattered mostly that way can be far off.", "It would be 20% higher without four-phonon scattering, the same with one isotope of each element, and the same by relaxation times. Tunnelling between modes gives 97% of it, or 1.4 W/(m K), which is left out of the shares of the heat above. In grains of 100 nm, whose walls scatter every phonon, it is 1.46 W/(m K), or 100% as much. That includes 1.4 W/(m K) of tunnelling, which was calculated again with the walls' scattering added to the modes' widths. Of the heat in those grains, tunnelling aside, half is carried below 81 cm⁻¹ and nine tenths below 406, and the lowest three branches carry 30%. With tunnelling, the conductivity within such a grain is 0.67 W/(m K) along a, 0.67 along b and 3.06 along c. Tunnelling isn't calculated again for the mean values without four-phonon scattering and with one isotope of each element, but is held at 1.4 W/(m K).", "By the fitted force constants, the lowest optical mode at Γ is 39 cm⁻¹, moving the atoms mostly perpendicular to c, with 94% of its kinetic energy on Ag; and the lowest mode of the waves that double the cell, at M, is 23 cm⁻¹, with 52% of its kinetic energy on Ag, 14% on N, 13% on K, 10% on C and 10% on Mn. Under 40 cm⁻¹ the fit can be off by tens of cm⁻¹, and can hide a weak instability. A mode can be low because its atoms are heavy, so these shares needn't show which atom is held most loosely.", "At 600 K its phonons are strongly damped. Heat then also shifts their frequencies, which is left out, and can change the value by a third or more. The widths and the four-phonon share may be too high, and the conductivity too low, since the crystal has stiff bonds, with phonons up to 2211 cm⁻¹, and where such bonds swing, as in a molecular ion, this method can overstate four-phonon scattering.", "A separate calculation of its harmonic spectrum, by frozen waves, found no imaginary mode at its own wavevectors.", "The remaining notes are on the crystal's structure and ground state.", "Without a U, the gap in r²SCAN of a compound with moments on an open d shell can be several times too narrow."]}, "run_times": {"this_property": ["Drawing of randomly displaced supercells: 2 s on 4 vCPUs (Intel Xeon).", "r²SCAN single point, 48 runs (spin-polarised): from 27 s (102 atoms, 3 k-points) to 4.5 min (170 atoms, 2×2×2 k-mesh) on 16 vCPUs, summing to 64 min.", "PBEsol+U single point (34 atoms, 32 k-points, spin-polarised): 58 s on 4 vCPUs (Intel Xeon).", "PBEsol+U single point (34 atoms, 75 k-points, spin-polarised): 38 s on 16 vCPUs (Intel Xeon).", "PBEsol+U relaxation (34 atoms, 32 k-points, spin-polarised, 5 steps): 30 s on 16 vCPUs (Intel Xeon).", "PBEsol+U single point with band energies, 2 runs (34 atoms, 75 k-points, spin-polarised): 49 s (bands at 3 k-points) and 96 s (bands at 28 k-points) on 16 vCPUs (Intel Xeon).", "PBEsol+U DFPT permittivity and Born charges with their ground state (34 atoms, 32 k-points, further k-points of its own for the field's response, spin-polarised): 3.8 min on 16 vCPUs (Intel Xeon).", "phono3py and FourPhonon, phonon Boltzmann transport with three-phonon scattering and randomly sampled four-phonon processes, after a fit of force constants to given forces (17 atoms, 343 three-phonon q-points): 4.7 min on 16 vCPUs (AMD EPYC).", "Together these used 20 vCPU-hours."]}}